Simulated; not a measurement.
{"formula": "NH4Zr2(PO4)3", "space_group": "R3c", "property": "electric field gradients and quadrupole couplings", "method": {"name": "r²SCAN", "program": "dft", "known_error": "In our tests on 74 crystals, 83 quadrupole couplings of various elements lay typically 10% from the measured ones, and within 25% four times in five, though small ones can be far off."}, "notes": ["The gradients are for atoms at rest. Vzz is the tensor's principal value of largest size. A coupling is the size of eQVzz/h, for the isotope's tabulated quadrupole moment Q (Stone, IAEA, INDC(NDS)-0833, 2021). A site's number counts its element's sites in the structure's order.", "Our tests had no ²H, and no ¹⁴N in a molecule. Where water or a CH₃, NH₃ or NH₄ group turns, a measured coupling is an average, and can be far smaller.", "The remaining notes are on the crystal's structure and ground state.", "The gap in r²SCAN is typically 20 to 30% too narrow, by our tests."], "values": {"sites": {"N": {"Vzz_1e21_V_per_m2": -0.63, "asymmetry": 0.0, "Vzz_axis": "along c (towards a neighbouring H)", "isotope": "14N", "quadrupole_coupling_size_MHz": 0.311, "highest_NQR_line_MHz": 0.234}, "H1": {"Vzz_1e21_V_per_m2": 3.29, "asymmetry": 0.0, "isotope": "2H", "quadrupole_coupling_size_MHz": 0.227, "highest_NQR_line_MHz": 0.17}, "H2": {"Vzz_1e21_V_per_m2": 3.2, "asymmetry": 0.02, "isotope": "2H", "quadrupole_coupling_size_MHz": 0.221, "highest_NQR_line_MHz": 0.167}, "Zr1": {"Vzz_1e21_V_per_m2": -2.9, "asymmetry": 0.0, "isotope": "91Zr", "quadrupole_coupling_size_MHz": 12.4, "highest_NQR_line_MHz": 3.71}, "Zr2": {"Vzz_1e21_V_per_m2": -2.08, "asymmetry": 0.0, "isotope": "91Zr", "quadrupole_coupling_size_MHz": 8.87, "highest_NQR_line_MHz": 2.66}, "P": {"Vzz_1e21_V_per_m2": -0.59, "asymmetry": 0.43}, "O1": {"Vzz_1e21_V_per_m2": 9.24, "asymmetry": 0.07, "isotope": "17O", "quadrupole_coupling_size_MHz": 5.72, "highest_NQR_line_MHz": 1.71}, "O2": {"Vzz_1e21_V_per_m2": 9.03, "asymmetry": 0.06, "isotope": "17O", "quadrupole_coupling_size_MHz": 5.59, "highest_NQR_line_MHz": 1.68}, "O3": {"Vzz_1e21_V_per_m2": 9.29, "asymmetry": 0.08, "isotope": "17O", "quadrupole_coupling_size_MHz": 5.75, "highest_NQR_line_MHz": 1.72}, "O4": {"Vzz_1e21_V_per_m2": 9.07, "asymmetry": 0.1, "isotope": "17O", "quadrupole_coupling_size_MHz": 5.62, "highest_NQR_line_MHz": 1.68}}}, "structure": {"cell": {"a": 8.699, "c": 24.549}, "sites": [["N", "6a", 0, 0, 0.001], ["H", "6a", 0, 0, 0.0425], ["H", "18b", 0.0662, 0.1266, 0.4862], ["Zr", "6a", 0, 0, 0.1561], ["Zr", "6a", 0, 0, 0.3536], ["P", "18b", 0.0026, 0.2863, 0.2542], ["O", "18b", 0.026, 0.2029, 0.9047], ["O", "18b", 0.057, 0.2147, 0.2055], ["O", "18b", 0.16, 0.4664, 0.2705], ["O", "18b", 0.1723, 0.4523, 0.9702]], "relaxed_in": "r²SCAN", "starting_structure": "a calculated one from the Materials Project"}, "ground_state": {"method": "r²SCAN", "program": "dft", "energy_above_hull_meV_per_atom": 0, "magnetic_order": "none"}, "notes_on_the_results": {"notes": ["By Löwdin's projections, N's p orbital along the axis of Vzz holds 1.41 electrons, and the two across it 1.40 each on average. These counts move charge from anions to cations, so they compare only between sites with like neighbours, and to about 0.03 electron. In our tests an imbalance of under 0.2 electron followed the gradient poorly."]}, "run_times": {"this_property": ["r²SCAN single point with electric field gradients (44 atoms, 108 k-points): 34 s on 16 vCPUs (Intel Xeon).", "r²SCAN single point (44 atoms, 108 k-points): 43 s on 16 vCPUs (Intel Xeon).", "Together these used 21 vCPU-minutes."]}}